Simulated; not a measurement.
{"formula": "BaZnSiO4", "space_group": "P6_3", "property": "dielectric response", "method": {"name": "r²SCAN perturbation theory, at 0 K", "program": "dft", "known_error": "In our tests against measurements, in r²SCAN, electronic permittivities of main-group and closed-shell compounds were typically 4% too high (65 crystals)."}, "notes": ["The indices and the reflectance, at normal incidence, hold well below the gap and above the vibrations, and the polarisability is by Clausius and Mossotti's relation. A single permittivity is a mean over directions, and the single index and the reflectance follow from the mean electronic permittivity. The principal indices are listed lowest first, and the birefringence is their spread.", "Tensors have x along a and y in the plane of a and b, and a Born tensor is that of the atom at its site's listed position, with a row for each direction of the field. An element's sites are numbered in the structure's order.", "The listed frequencies are harmonic, at Γ and transverse, with each degenerate set given once. Stability away from Γ wasn't calculated.", "The remaining notes are on the crystal's structure and ground state.", "The gap in r²SCAN is typically 20 to 30% too narrow, by our tests."], "caution": "Some of these results are doubtful; see the notes after them.", "values": {"static_permittivity": null, "electronic_permittivity": 3.01, "ionic_permittivity": null, "refractive_index": 1.74, "principal_refractive_indices": [1.725, 1.741, 1.741], "birefringence": 0.015, "reflectance_below_the_gap": 0.072, "electronic_polarisability_Å3_per_formula_unit": 9.99, "static_permittivity_tensor": null, "electronic_permittivity_tensor": [[3.03, 0, 0], [0, 3.03, 0], [0, 0, 2.98]], "born_charges_e": [{"site": "Ba1", "mean": 2.69, "tensor": [[2.6, 0.02, 0], [-0.02, 2.6, 0], [0, 0, 2.89]]}, {"site": "Ba2", "mean": 2.65, "tensor": [[2.66, 0, 0], [0, 2.66, 0], [0, 0, 2.64]]}, {"site": "Ba3", "mean": 2.73, "tensor": [[2.47, -0.01, 0], [0.01, 2.47, 0], [0, 0, 3.25]]}, {"site": "Zn", "mean": 2.01, "tensor": [[2.12, 0.07, -0.01], [-0.05, 2.06, 0.06], [-0.07, 0.02, 1.83]]}, {"site": "Si", "mean": 3.0, "tensor": [[3.04, -0.26, -0.03], [0.19, 3.09, -0.01], [0.2, -0.02, 2.88]]}, {"site": "O1", "mean": -1.96, "tensor": [[-1.37, -0.07, -0.13], [-0.11, -1.83, -0.03], [-0.19, -0.03, -2.68]]}, {"site": "O2", "mean": -1.91, "tensor": [[-2.22, 0.27, 0.43], [0.19, -1.78, -0.27], [0.46, -0.25, -1.74]]}, {"site": "O3", "mean": -1.93, "tensor": [[-1.77, 0.27, -0.09], [0.15, -2.38, 0.47], [-0.13, 0.5, -1.63]]}, {"site": "O4", "mean": -1.9, "tensor": [[-2.18, -0.32, 0.02], [-0.42, -1.93, 0.3], [0.08, 0.35, -1.59]]}], "infrared_active_frequencies_cm-1": [17, 65, 73, 84, 85, 104, 111, 123, 131, 139, 142, 146, 177, 185, 230, 237, 245, 265, 266, 289, 369, 375, 396, 410, 414, 431, 495, 497, 543, 548, 553, 571, 865, 867, 896, 905, 912, 917, 938, 971], "permittivity_that_each_adds": null, "other_optical_frequencies_cm-1": [50, 57, 68, 75, 84, 87, 103, 113, 120, 132, 136, 148, 168, 174, 179, 200, 220, 244, 251, 259, 274, 282, 362, 366, 390, 401, 407, 431, 500, 517, 547, 552, 565, 570, 865, 865, 900, 912, 918, 930, 971, 987], "highest_polar_longitudinal_frequency_cm-1": 989}, "structure": {"cell": {"a": 9.097, "c": 8.727}, "sites": [["Ba", "2a", 0, 0, 0], ["Ba", "2b", "1/3", "2/3", 0.0291], ["Ba", "2b", "1/3", "2/3", 0.5301], ["Zn", "6c", 0.0107, 0.3299, 0.2171], ["Si", "6c", 0.0119, 0.3399, 0.8185], ["O", "6c", 0.0657, 0.3486, 0.9979], ["O", "6c", 0.0882, 0.2344, 0.7297], ["O", "6c", 0.0957, 0.5349, 0.757], ["O", "6c", 0.1945, 0.7616, 0.3009]], "relaxed_in": "r²SCAN", "starting_structure": "a calculated one from the Materials Project"}, "ground_state": {"method": "r²SCAN", "program": "dft", "energy_above_hull_meV_per_atom": 10, "magnetic_order": "none"}, "notes_on_the_results": {"notes": ["The static permittivity is too unsure to count as a result. A polar vibration, at 17 cm⁻¹, is too near zero to tell whether the crystal would distort, since for such a vibration a real frequency under 25 cm⁻¹ can't be told from an imaginary one. As calculated, the static permittivity would be 38.8 in the plane of a and b and 11.3 along c, with a mean of 29.6. The polar vibrations' mean frequency, weighted by what each adds and taken over inverse squares, is only roughly 19 cm⁻¹.", "The lowest optical vibration's kinetic energy is 52% O and 36% Ba, and the highest one's 64% O and 36% Si."]}, "run_times": {"this_property": ["r²SCAN DFPT Γ-point phonons, permittivity and Born charges with their ground state (42 atoms, 3×3×3 k-mesh, further k-points of its own for the field's response): 4.0 min on 16 vCPUs (AMD EPYC)."]}}